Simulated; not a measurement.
{"formula": "C12H16Cu3N16O2", "space_group": "C2/m", "property": "altermagnetism and spin splitting", "method": {"name": "r²SCAN+rVV10", "program": "dft", "known_error": "Its classing of a given order agreed with a second analysis for all 137 antiferromagnets in our tests, so it is as sure as the calculated order and structure."}, "notes": ["In the calculated order, spins are parallel out to 7.52 Å, and opposed in all of the Cu1–Cu1 pairs at 7.66 Å and in all at 8.61 Å. An element's sites are numbered as they come in the structure. The real crystal's pattern can be another.", "The remaining notes are on the crystal's structure and ground state.", "Without a U, the gap in r²SCAN+rVV10 of a compound with moments on an open d shell can be several times too narrow.", "r²SCAN+rVV10 can choose the wrong magnetic order, or give one to a crystal that really has none."], "structure": {"cell": {"a": 7.525, "b": 17.185, "c": 7.655, "beta": 110.91}, "sites": [["Cu", "2a", 0, 0, 0], ["Cu", "4h", 0, 0.2693, 0.5], ["C", "8j", 0.0242, 0.1389, 0.7694], ["C", "8j", 0.1899, 0.4324, 0.2334], ["C", "8j", 0.2349, 0.1385, 0.8351], ["O", "4i", 0.266, 0, 0.8504], ["N", "8j", 0.0846, 0.0853, 0.19], ["N", "8j", 0.0865, 0.1923, 0.3441], ["N", "8j", 0.2328, 0.3295, 0.6306], ["N", "8j", 0.2344, 0.3939, 0.7221], ["H", "8j", 0.0363, 0.4283, 0.2], ["H", "8j", 0.2054, 0.3598, 0.012], ["H", "8j", 0.2184, 0.3094, 0.2181], ["H", "8j", 0.2566, 0.4373, 0.3863]], "relaxed_in": "r²SCAN+rVV10", "starting_structure": "a measured one from the Crystallography Open Database"}, "values": {"is_altermagnet": false, "largest_spin_moment_within_a_sphere_μB": 0.63}, "ground_state": {"method": "r²SCAN+rVV10", "program": "dft", "energy_above_hull_meV_per_atom": 281, "magnetic_order": "antiferromagnetic"}, "notes_on_the_results": {"notes": ["It isn't an altermagnet, since a translation takes one spin's atoms to the other's, which makes the two spins' bands the same at every k-point. None of the orders that were searched is one.", "The remaining notes are on the crystal's structure and ground state.", "The spins lie 7.5 Å or more apart and hardly couple, so they would be paramagnetic at all but the lowest temperatures."]}}